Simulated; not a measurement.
{"material": "amorphous La₂O₃", "defect": "Sr in place of La", "method": "These results are calculated by density functional theory, in the hybrid HSE06 unless a key names another functional. The film is modelled by 6 periodic cells, with no surface, which were chosen from 9 for a low energy and a wide gap. First the learned potential PET-MAD-S 1.6 quenched them from the melt at about 400 K/ps, with springs to keep hot anions from pairing. r²SCAN then aged each by keeping whichever of over 100 local disturbances lowered it, and r²SCAN+rVV10 relaxed it to zero stress. Plain r²SCAN then relaxed its atoms once more. Each site is a random La atom of a cell. The film only relaxes about the defect, and isn't melted or annealed with it, so an impurity that was there during growth may be bonded otherwise. Our plane-wave PAW DFT code relaxed each charge at fixed volume and spin, first in r²SCAN (500 eV) from distorted starts and from the neighbouring charges' structures, and then in HSE06 (450 eV) from the best of those, at Γ. Spin–orbit coupling and zero-point motion are left out. Charged cells have Kumagai and Oba's correction, and vertical levels that of Gake et al., both in our own code, with the film's dielectric constants from perturbation theory in r²SCAN, at Γ in one to three of its cells.", "known_error": "In our tests, mostly on vacancies, H and main-group guests in oxides and nitrides, a site's thermodynamic level in HSE06 moved by 0.05 eV in VASP at the same structures (root mean square), by 0.2 in a cell four times as large, and by 0.2 with 60% more starts, which moved a mean of six sites by 0.1. Most hardly moved, and a few by 1 eV or more. Those starts moved HSE06's vertical levels by 0.4 eV, and formation energies in both HSE06 and r²SCAN by 0.2, apart from two sites in Si₃N₄. Where we compared them, HSE06's gaps of such cells lay from about 1.5 eV under measured ones (SiO₂ and AlN) to about 1 over (Nb₂O₅), so whether a level near an edge is in a real film's gap isn't settled.", "check_against_measurements": "In HSE06, eleven vertical levels in amorphous oxides were 0.9 eV from measured absorption, photoemission and detrapping energies (root mean square), which misses our bar of 0.6, though an absorption also has the attraction that these leave out. The error in a change was 1.2 eV, against 2.1 for predicting none. HSE06's thermodynamic levels in two silicate glasses failed against redox potentials in melts: under 80% of pairs were in order, and changes were worse than predicting none. A melt compensates each charge and these cells don't, and the errors follow the defect's charge, by about 1 eV for each unit.", "definitions": "A level is the Fermi level at which two relaxed charges are equal in energy, whatever barrier lies between them. A vertical level keeps the atoms of its first charge, and has no attraction between electron and hole. Each method's edges are its own highest filled and lowest empty levels of the same cell with nothing added. They can be tail states, and they and the film's own traps can lie on the miscoordinated atoms that a fast quench leaves. U is the level at which a charge gains an electron less that at which it loses one. It is given only at sites where every carrier is on or beside the defect, and the spin on the Sr changes in both steps with no bond between anions made or broken, so its mean needn't be the difference of the mean levels. A carrier counts as spread if under about half of it lies in a sphere of 15 atoms' volume. So small a cell can't hold a shallow, hydrogen-like state. A state with no unpaired electron is spin-restricted. Each method has its own state of each charge, which is the lowest that it found, except that one with a spread carrier has to be 0.7 eV lower to count, and one with a carrier trapped elsewhere 0.5 eV. Charges that weren't tried can be lower, as the film itself can trap further carriers. A bond is any contact within 0.45 Å of the covalent radii's sum that no third atom bridges at over 80°. Formation energies have the Fermi level at the method's own valence edge, and exchange atoms with fcc Sr and double hcp La. They leave out what the glass itself gained, where undoing the defect shows a gain. If the Sr held all the change, its formal valence would be the charge plus 3. An atom's spin or share is that in its Voronoi cell.", "charges_tried": ["0", "−1"], "site": "2 of 6", "place_angstrom": [8.39, 9.95, 6.96], "bonds_of_the_La_that_was_there_in_r2scan": "O at 2.32, O at 2.41, O at 2.45, O at 2.47, O at 2.51, O at 2.62 Å", "the_host_cells_atoms_by_number_of_bonds_in_r2scan": {"La": {"5": 3, "6": 22, "7": 17}, "O": {"3": 2, "4": 45, "5": 16}}, "structure_before_relaxing_made_from_the_r2scan_host": {"lattice_angstrom": [[12.335, 0.01, 0.877], [-0.002, 11.913, -0.196], [0.878, -0.191, 12.396]], "positions_angstrom": {"La1": [11.72, 5.11, 2.46], "La2": [-0.55, 11.29, 6.89], "La3": [0.9, 1.71, 1.1], "La4": [11.91, 8.24, 10.0], "La5": [2.47, 1.95, 6.88], "La6": [9.35, 4.81, 5.57], "La7": [5.28, 7.83, 4.28], "La8": [2.35, 6.82, 10.93], "La9": [1.89, 8.21, 2.51], "La10": [5.73, 7.85, 12.79], "La11": [8.53, 6.84, 8.87], "La12": [2.26, 8.27, 6.53], "La13": [7.99, 1.18, 5.45], "La14": [11.58, 1.24, 11.37], "La15": [6.01, 4.24, 5.28], "La16": [12.45, 4.73, 8.74], "La17": [10.78, 10.87, 4.15], "La18": [6.68, 4.96, 1.93], "La19": [8.9, 7.6, 3.57], "La20": [12.09, 2.6, 5.4], "La21": [7.6, 1.67, 12.26], "La22": [9.28, 2.29, 2.24], "La23": [8.81, 10.61, 10.52], "La24": [4.78, 1.64, 3.23], "La25": [5.71, 0.94, 9.25], "La26": [4.99, 11.0, 5.89], "La27": [4.18, 5.23, 8.03], "La28": [11.47, 10.15, 0.89], "La29": [1.86, 11.37, 3.78], "La30": [7.36, 10.86, 2.18], "La31": [6.46, 4.61, 10.71], "La32": [4.02, 11.33, 0.02], "La33": [5.31, 8.68, 8.92], "La34": [8.42, 8.11, 0.33], "La35": [2.36, 10.85, 9.66], "La36": [3.16, 4.82, 1.18], "La37": [2.68, 2.66, 10.33], "La38": [10.42, 4.86, 11.69], "La39": [9.26, 2.66, 8.71], "La40": [11.43, 7.8, 6.16], "La41": [2.6, 4.99, 4.57], "O42": [13.7, 0.99, 9.83], "O43": [10.68, 9.62, 11.58], "O44": [9.04, 0.3, 3.48], "O45": [5.75, 0.48, 1.49], "O46": [4.12, 3.51, 6.28], "O47": [9.9, 0.02, 6.37], "O48": [3.83, 12.54, 10.68], "O49": [4.22, 10.81, 8.15], "O50": [10.41, 9.34, 8.23], "O51": [6.82, 8.51, 2.63], "O52": [7.16, 2.91, 3.63], "O53": [9.44, 6.22, 1.58], "O54": [1.07, 9.84, 7.94], "O55": [4.53, 5.93, 11.65], "O56": [6.68, -0.18, 10.95], "O57": [13.6, 3.72, 6.82], "O58": [6.92, 11.98, 7.09], "O59": [12.28, 0.83, 3.84], "O60": [8.77, 4.7, 9.81], "O61": [4.46, 9.42, 14.0], "O62": [2.85, 0.79, 2.04], "O63": [1.49, 7.08, 4.57], "O64": [8.97, 3.46, 13.06], "O65": [13.6, 8.9, 11.7], "O66": [9.36, 6.72, 6.78], "O67": [0.82, 0.82, 5.74], "O68": [2.44, 3.52, 12.39], "O69": [7.61, 9.08, 9.07], "O70": [3.99, 6.8, 2.36], "O71": [4.2, 6.32, 5.82], "O72": [7.81, 3.28, 6.62], "O73": [9.55, 9.46, 2.18], "O74": [2.21, 4.11, 8.59], "O75": [9.97, 7.04, 10.69], "O76": [10.15, 0.45, 9.63], "O77": [0.04, 12.14, -0.8], "O78": [4.74, 3.26, 9.47], "O79": [6.17, 6.3, 8.95], "O80": [8.75, 0.69, 0.34], "O81": [6.63, 6.41, 0.06], "O82": [4.5, 4.07, 3.35], "O83": [7.11, 6.02, 4.21], "O84": [11.06, 3.02, 0.91], "O85": [7.36, 2.37, 10.06], "O86": [0.24, 6.95, 7.19], "O87": [5.2, 3.7, 0.49], "O88": [6.73, 9.67, 0.01], "O89": [1.15, 6.62, 0.94], "O90": [3.41, 9.48, 4.81], "O91": [10.41, 3.51, 3.92], "O92": [3.61, 9.33, -1.38], "O93": [6.29, -0.03, 4.3], "O94": [11.18, 3.22, 10.17], "O95": [3.25, 7.37, 8.6], "O96": [12.62, 5.98, 11.01], "O97": [12.51, -1.95, 6.03], "O98": [9.59, 9.13, 5.15], "O99": [1.11, 3.88, 2.87], "O100": [6.24, 9.04, 6.2], "O101": [10.73, 3.74, 7.1], "O102": [12.7, 9.93, 2.89], "O103": [10.87, 6.38, 4.28], "O104": [3.54, 0.73, 5.07], "Sr105": [8.39, 9.95, 6.96]}}, "gap_in_hse06_ev": 4.82, "gap_in_r2scan_ev": 3.8, "levels": [{"charges": "0/−1", "above_valence_edge_in_hse06_ev": 0.71, "below_conduction_edge_in_hse06_ev": 4.11, "above_valence_edge_in_r2scan_ev": 0.07, "notes_on_hse06": ["Here the spin changes on the atoms beside the Sr, and hardly on the Sr itself."]}], "vertical_levels": [{"from_charge": "0", "to_charge": "−1", "above_valence_edge_in_hse06_ev": 2.33, "below_conduction_edge_in_hse06_ev": 2.5}], "states_in_hse06": [{"charge": "0", "unpaired_electrons": 1, "carriers": "on or beside the defect", "lowest_of_the_charges_tried_at_fermi_levels": "below 0.71 eV", "formation_energy_in_r2scan_ev": 3.67, "bonds_of_the_added_Sr": "O at 2.40, O at 2.44, O at 2.53, O at 2.56, O at 2.58, O at 2.68 Å", "atoms_with_most_spin": [{"atom": "O50", "spin": 0.65, "from_the_added_atom_angstrom": 2.6, "bonds": "Sr at 2.56, La at 2.67, La at 2.67, La at 2.71, La at 2.95 Å"}, {"atom": "O69", "spin": 0.33, "from_the_added_atom_angstrom": 2.4, "bonds": "La at 2.42, La at 2.42, Sr at 2.44, La at 2.46 Å"}], "other_minima": [{"uncorrected_energy_over_this_in_hse06_ev": 0.27, "unpaired_electrons": 1}], "unpaired_electrons_tried_in_either_method": [1], "starts": {"HSE06": 3, "r²SCAN": 9}, "largest_force_ev_per_angstrom": 0.02, "relaxed_positions_of_atoms_that_moved_over_0.15_angstrom": {"O50": [10.07, 9.36, 8.55], "O54": [0.93, 9.89, 7.98], "O58": [6.79, 12.07, 7.05], "O66": [9.52, 6.6, 6.88], "O71": [4.32, 6.17, 5.75], "O100": [6.0, 8.98, 6.29], "Sr105": [8.27, 9.96, 6.85]}}, {"charge": "−1", "unpaired_electrons": 0, "lowest_of_the_charges_tried_at_fermi_levels": "above 0.71 eV", "formation_energy_in_r2scan_ev": 3.74, "correction_included_in_hse06_ev": 0.12, "bonds_of_the_added_Sr": "O at 2.36, O at 2.45, O at 2.52, O at 2.58, O at 2.59 Å", "unpaired_electrons_tried_in_either_method": [0], "starts": {"HSE06": 1, "r²SCAN": 8}, "largest_force_ev_per_angstrom": 0.044, "relaxed_positions_of_atoms_that_moved_over_0.15_angstrom": {"La1": [11.77, 5.03, 2.59], "La20": [11.95, 2.44, 5.56], "La23": [8.87, 10.57, 10.39], "O47": [10.22, 0.54, 6.28], "O50": [10.38, 9.48, 8.42], "O51": [6.83, 8.63, 2.81], "O53": [9.17, 6.26, 1.58], "O68": [2.57, 3.39, 12.42], "O84": [11.12, 3.05, 1.07], "O100": [6.0, 8.93, 6.3], "O101": [10.72, 3.86, 7.2], "Sr105": [8.28, 9.76, 6.95]}}]}